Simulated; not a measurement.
{"formula": "Sr2MnReN4", "space_group": "Pmmn", "property": "relaxed structure and formation energy", "method": {"name": "r²SCAN", "program": "dft", "known_error": "On magnetic metals in our tests, it missed measured formation enthalpies by 0.08 eV per atom and volumes by 2% on average. Its competing phases and elements may have used any of our builds. Put on one zero, their energies agreed within 0.13 meV per atom in nine of ten, but about one magnetic run in fifty ended in another state."}, "notes": ["A learned potential took the relaxation's first steps, and DFT finished it. No distortion of lower symmetry was looked for, except any that an order of spins or orbitals brings, so the crystal may be unstable against one.", "The values with spin–orbit coupling rest on a further run, with no atom moved and the spins started along c. All the others leave it out.", "The hull is built from a list of measured and predicted phases of these elements, in the same method. Most of those were relaxed by a learned potential and then loosely by DFT, which in a few left the potential's cell as it was.", "In our tests the cohesive energies of 22 transition metals missed by 0.4 eV per atom on average, and a compound carries its elements' errors in proportion.", "The states at the Fermi level are averaged over about 0.1 eV.", "A label such as N1 counts that element's sites, in the structure's order.", "Our list of phases has no other structure of this formula, so none was compared.", "r²SCAN can give a metal moments that are too large, or that the real one lacks, and can choose the wrong order."], "caution": "Some of these results are doubtful; see the notes after them.", "values": {"formation_energy_eV_per_atom": -0.803, "energy_above_hull_meV_per_atom": 35, "cohesive_energy_eV_per_atom": 4.99, "band_gap_eV": 0.0, "states_at_fermi_level_per_eV_per_atom": 0.22, "unenhanced_sommerfeld_coefficient_mJ_per_K2_per_mol_of_atoms": 0.53, "density_g_per_cm3": 6.23, "volume_Å3_per_atom": 15.75, "magnetic_order": "antiferromagnetic", "kind_of_order_is_decided_in_this_method": true, "net_moment_μB_per_formula_unit": 0.0, "formation_energy_with_spin_orbit_eV_per_atom": -0.795, "band_gap_with_spin_orbit_eV": 0.0, "states_at_fermi_level_with_spin_orbit_per_eV_per_atom": 0.23, "dimensions_of_bonding": 3, "is_polar": false, "nearest_neighbours_Å": {"Re–N": 1.84, "Mn–N": 2.0, "Sr–N": 2.54}, "neighbours": {"Sr": "7 N at 2.54 to 2.96 Å", "Mn": "4 N (2 at 2.00 and 2 at 2.10 Å) [MnN₄, with angles of 96, 104 and 136°]", "Re": "4 N (2 at 1.84 and 2 at 1.87 Å) [ReN₄ tetrahedron, angles 97 to 122°]", "N1": "1 Re at 1.84 Å, 1 Mn at 2.10 Å (Re–N–Mn 129°) and 3 Sr (1 at 2.54 and 2 at 2.96 Å)", "N2": "1 Re at 1.87 Å, 1 Mn at 2.00 Å (Re–N–Mn 179°) and 4 Sr (2 at 2.72 and 2 at 2.73 Å)"}, "shortest_distances_of_other_pairs_Å": {"Sr–Re": 3.25, "Sr–Mn": 3.32, "Sr–Sr": 3.52, "Mn–Re": 3.56}, "lowest_mixture_of_other_formulas": [{"formula": "Sr5Re2N7", "space_group": "P-1", "share_of_atoms": 0.656, "formation_energy_eV_per_atom": -0.956, "structure_is_by_analogy": true}, {"formula": "MnN", "space_group": "Fm-3m", "share_of_atoms": 0.156, "formation_energy_eV_per_atom": -0.587, "structure_is_from": "the Materials Project"}, {"formula": "SrRe2N4", "space_group": "Cmm2", "share_of_atoms": 0.109, "formation_energy_eV_per_atom": -0.675, "structure_is_from": "our own calculations"}, {"formula": "Mn3N2", "space_group": "I4/mmm", "share_of_atoms": 0.078, "formation_energy_eV_per_atom": -0.585, "structure_is_from": "the Materials Project"}], "energy_above_that_mixture_meV_per_atom": 35}, "structure": {"origin_choice": 2, "cell": {"a": 5.779, "b": 7.112, "c": 6.131}, "sites": [["Sr", "4e", 0.25, 0.0025, 0.2409], ["Mn", "2a", 0.25, 0.25, 0.7824], ["Re", "2b", 0.25, 0.75, 0.7985], ["N", "4e", 0.25, 0.524, 0.6541], ["N", "4f", 0.5074, 0.25, 0.0007]], "relaxed_in": "r²SCAN", "before_relaxation": {"source": "a calculated one from the Alexandria database", "space_group": "Pmmn", "origin_choice": 2, "cell": {"a": 5.791, "b": 7.165, "c": 6.132}, "sites": [["Sr", "4e", 0.25, 0.0016, 0.245], ["Mn", "2a", 0.25, 0.25, 0.7792], ["Re", "2b", 0.25, 0.75, 0.802], ["N", "4e", 0.25, 0.5191, 0.6597], ["N", "4f", 0.5016, 0.25, 0.0041]]}}, "notes_on_the_results": {"notes": ["Through its 7 N, Sr shares edges with 6 Sr, 3 Mn and 3 Re, and corners with 6 Sr, 1 Mn and 1 Re. Through its 4 N, Mn shares edges with 6 Sr, and corners with 2 Sr and 4 Re. Through its 4 N, Re shares edges with 6 Sr, and corners with 2 Sr and 4 Mn.", "The formation energy is relative to fcc Sr (ferromagnetic in r²SCAN, unlike the real metal; the moments lower that metal by about 8 meV per Sr atom), antiferromagnetic δ-Mn (lower in r²SCAN than its usual form), hcp Re and N₂ molecules.", "It has no gap, as the valence and conduction bands overlap, by at least 0.26 eV.", "With spin–orbit coupling it has no gap, as the valence and conduction bands overlap by at least 0.23 eV. Without it there is none, as they overlap by at least 0.26 eV. The two overlaps come from different k-points, so a change in them needn't all be the coupling's.", "Without a U, r²SCAN may turn an insulating nitride with moments into a metal: in our tests HSE06 opened a gap of over 0.3 eV in 12 of 40 such metals."]}, "run_times": {"relaxation_and_ground_state": ["The learned potential PET-OMat, first guess at the structure, which DFT may not use (16 atoms): 12 s on 4 vCPUs (AMD EPYC).", "r²SCAN single point (16 atoms, 36 k-points, spin-polarised): 16 s on 4 vCPUs (Intel Xeon).", "r²SCAN single point, 15 runs (spin-polarised): from 8 s (16 atoms, 160 k-points, light settings) to 63 s (32 atoms, 80 k-points, light settings) on 16 vCPUs (Intel Xeon), summing to 7.6 min.", "r²SCAN relaxation, 2 runs (16 atoms, spin-polarised, 8 steps): 49 s (150 k-points) and 55 s (160 k-points) on 16 vCPUs (Intel Xeon).", "r²SCAN single point with band energies, 3 runs (16 atoms, 360 k-points, spin-polarised): from 36 s (bands at 18 k-points) to 1.9 min (bands at 180 k-points) on 16 vCPUs (Intel Xeon), summing to 3.2 min.", "r²SCAN single point with density of states (16 atoms, 90 k-points, 720-point k-mesh for the density of states, spin-polarised): 23 s on 16 vCPUs (Intel Xeon).", "r²SCAN+SOC single point with density of states (16 atoms, 90 k-points, 720-point k-mesh for the density of states): 2.8 min on 16 vCPUs (Intel Xeon).", "r²SCAN+SOC single point with band energies (16 atoms, 90 k-points, bands at 15 k-points): 53 s on 16 vCPUs (Intel Xeon).", "Together these used 4.5 vCPU-hours."]}}